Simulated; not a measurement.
{"formula": "InGaAs2", "space_group": "I-42d", "property": "core-level binding energy in X-ray photoemission", "of": {"line": "In 3d5/2"}, "method": {"name": "HSE06 without the valence electrons' spin–orbit coupling, with a core electron taken out of one atom in a supercell of 64 atoms, and the valence electrons relaxed (ΔSCF)", "program": "our DFT code", "known_error": "In our tests without moments, this calculation in HSE06 put 15 measured lines of elements past Ti too low by 0.4 to 2.8 eV, so only differences between one element's crystals should be set against measurements."}, "notes": ["The hole leaves the supercell charged. Our DFT code adds 0.14 eV for its periodic images, with the electrons' permittivity of 12.2 to 12.3 that it gives in r²SCAN.", "Counted from the valence band's top, an energy tells as much of that top as of the atom's charge, and a spectrum that is counted from the Fermi level would lie higher.", "The energies are the calculation's own, with no measured line to set their scale. In the supercell, our DFT code's search for a lower state of the electrons was off. Satellites, vibrations and surfaces are left out.", "The remaining notes are on the crystal's structure and ground state.", "Only estimates put some other structures of this formula higher, so one may still be lower. They rest partly on a stored DFT result in VASP's r²SCAN+rVV10, shifted by a fit to the scale of our DFT code's r²SCAN+rVV10, and partly on a structure that a learned potential relaxed, and DFT didn't."], "caution": "The crystal's structure or ground state is in some doubt; see the notes after the results.", "structure": {"cell": {"a": 5.875, "c": 11.654}, "sites": [["In", "4a", 0, 0, 0], ["Ga", "4b", 0, 0, 0.5], ["As", "8d", 0.2757, 0.25, 0.125]], "relaxed_in": "r²SCAN+rVV10", "starting_structure": "a calculated one from the Alexandria database"}, "values": {"binding_energy_from_the_valence_band_top_eV": 441.3, "counted_from": "the valence band's top"}, "ground_state": {"method": "r²SCAN+rVV10", "program": "our DFT code", "energy_above_hull_meV_per_atom": 8, "magnetic_order": "none"}, "notes_on_the_results": {"notes": ["The same calculation in plain r²SCAN gives 443.86 eV. Part of that difference is the core's own, and alike in all of the element's crystals.", "The remaining notes are on the crystal's structure and ground state.", "At its size, the gap in r²SCAN+rVV10 is typically 20 to 40% too narrow, by our tests, and can be under half the real one."]}, "run_times": {"this_property": ["Our DFT code, HSE06 single point (8 atoms, 72 k-points): 26 s on 16 vCPUs (AMD EPYC).", "Our DFT code, r²SCAN DFPT permittivity and Born charges with their ground state (8 atoms, 144 k-points, further k-points of its own for the field's response): 78 s on 16 vCPUs (AMD EPYC).", "pydefect, image-charge correction: 2 s on 4 vCPUs (AMD EPYC).", "Our DFT code, HSE06 ΔSCF core-level binding energy from a ground state and a spin-polarised core-hole run (64 atoms, 9 k-points): 54 min on 32 vCPUs (Intel Xeon).", "Our DFT code, r²SCAN+rVV10 single point (8 atoms, 72 k-points): 9 s on 4 vCPUs (AMD EPYC).", "Our DFT code, r²SCAN single point (8 atoms, 72 k-points): 7 s on 4 vCPUs (AMD EPYC).", "Our DFT code, r²SCAN ΔSCF core-level binding energy from a ground state and a spin-polarised core-hole run (64 atoms, 9 k-points): 3.0 min on 16 vCPUs (AMD EPYC).", "Together these used 30 vCPU-hours."]}}